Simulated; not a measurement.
{"material": "amorphous SiO₂/largely crystalline HfO₂ with an oxide layer of Ca, at 3.6×10¹⁴ cations/cm²", "family": "thinner and thicker dipole layers between amorphous silica and largely crystalline hafnia", "design": {"dopant": "Ca", "codopant": null, "share": 50, "cations": 4}, "added_cations_1e14_per_cm2": {"Ca": 3.63}, "method": "Learned potentials made this structure. NEP89 quenched the two films, and PET-MAD relaxed them, and then, with every mass set to 25 u, melted the middle of the stack at 5000 K, held it at 3200 K for 4.5 ps, cooled it to 1400 K in 9 ps and then to 100 K, and relaxed it. r²SCAN at 500 eV (PAW, Γ point, dipole correction) then relaxed it for up to 12 steps, towards 0.12 eV/Å. Atoms tagged 0 stayed where the potentials put them, and those tagged 2 moved as one body. The undoped stacks' and crystalline oxides' values were calculated beforehand in the DFT code, with the same PAW files. A threshold shift is the vacuum step of a blank, which is the same stack with a layer of HfO₂, less this stack's. The blank's layer has as many cations as this one. What HSE06 adds to the blank is taken from a blank with eight. No cell was tested for whether bonds still join the silica to the hafnia.", "check_against_measurements": "At this dose the method failed its check. With La, Al and Y, mean shifts from the blank were 0.165 V off, where predicting no shift gives 0.166, though the three came out in the measured order. From the stack with no layer, which wasn't the check's zero, they were 0.05 V off. The measured values were interpolated or scaled from other doses, and the other elements and quantities are unchecked at this one. No measured shift was compared for Ca.", "limits": "There is no silicon channel, gate metal or fixed charge, and the layer was put at the interface by hand. The potentials have no explicit long-range electrostatics. PET-MAD's energies favour large dipoles more than r²SCAN's do, so it probably exaggerates differences between layers. The slab's free faces can set its gap. The melt's height is fixed by an assumed volume for each oxide, which the added thickness mostly repeats.", "note": "This is one small glass. Its step scatters from glass to glass by 0.6 to 1.2 V, depending on the layer, so only the mean of many is a prediction. A state's shares are as the DFT code divides it among the atoms, and another division would give other shares.", "zero_of_the_shifts": "The blank only adds HfO₂ to HfO₂, which should shift nothing, yet its vacuum step lies 0.21 ± 0.05 V from that of the stack with no layer, for an unknown cause. So the zero of these shifts is unsure by about that much, and those from the blank were mostly more negative than the measured ones.", "threshold_shift_of_all_cells_V": {"mean": -0.455, "standard_error": 0.08, "cells": 128, "mean_from_the_stack_with_no_layer": -0.241}, "r2SCAN": {"vacuum_step_hafnia_less_silica_eV": -0.861, "slab_gap_eV": 4.389, "highest_filled_state_shares": {"O": 0.95, "Si": 0.0, "Hf": 0.04, "Ca": 0.0}, "lowest_empty_state_shares": {"O": 0.44, "Si": 0.01, "Hf": 0.51, "Ca": 0.03}, "threshold_shift_V": -0.453, "largest_force_left_eV_per_angstrom": 0.071, "dopants": {"Ca": {"effective_coordination_number": 5.0, "oxygen_bond_angstrom": 2.367, "share_of_its_oxygens_on_Si": 0.24, "share_of_its_oxygens_on_Hf": 0.9}}, "Si_O_Si_bridges": 44, "oxygens_on_one_Si": 9, "O_O_bonds": 0}, "structure_from_the_learned_potentials": {"cell_angstrom": [10.5, 10.5, 27.0], "elements": "O Si O Si O O O Si Si Si Si O O O O O O O Si O O O O O O O O Si Si O O O Si Si Si Si O O O O O Si O Si Si O O Si O O O Si Si Si O O Si O O O O O O O O O O Si Si O O Si O O O O Hf O Hf O Hf O O O O O O O Hf O O O O Hf O Hf Hf Hf Hf Hf O O O O O O O O Hf Hf O O O O O O O O Hf Hf O O Hf O Hf O O Hf O Hf O Hf O O Hf O Hf O Hf Hf O Hf O O Ca O O O Ca Ca Ca O", "tags": "11100011011101111000110011011101001011001111000111100000000100000100000112211211111112122112122122112222121111211122211212222222211211212212112211111111", "positions_angstrom": [[8.167, 5.059, 12.871], [3.316, 2.013, 11.947], [6.6, 2.42, 9.866], [8.991, 2.382, 6.176], [5.299, 9.043, 7.075], [9.316, 6.219, 5.09], [2.267, 0.786, 12.366], [0.875, 5.465, 9.976], [4.609, 7.704, 7.658], [2.776, 7.646, 12.864], [6.311, 2.821, 11.436], [1.893, 10.252, 10.024], [9.418, 9.768, 7.437], [10.354, 0.006, 11.717], [7.49, 5.554, 10.041], [3.654, 6.992, 11.67], [4.073, 5.305, 9.543], [3.86, 3.095, 7.963], [1.38, 1.75, 6.535], [6.755, 5.609, 5.082], [2.803, 3.215, 12.92], [4.419, 7.793, 9.266], [10.026, 8.776, 5.089], [5.055, 3.831, 5.823], [5.972, 4.416, 11.653], [9.912, 5.657, 9.296], [8.08, 2.36, 7.53], [3.48, 6.744, 10.08], [7.32, 8.564, 12.659], [7.938, 9.388, 11.396], [10.437, 7.407, 7.287], [0.848, 5.304, 11.582], [5.292, 5.45, 5.756], [2.692, 6.386, 6.107], [2.675, 0.922, 9.216], [8.342, 5.941, 8.716], [6.789, 7.084, 12.172], [1.892, 6.77, 9.706], [0.071, 2.704, 6.448], [8.96, 0.892, 5.471], [1.74, 4.214, 9.343], [1.428, 10.133, 11.554], [8.462, 8.437, 13.845], [9.201, 10.06, 10.645], [9.948, 10.167, 5.939], [8.339, 5.241, 7.275], [8.464, 3.611, 5.257], [7.54, 1.515, 8.856], [8.723, 0.826, 9.748], [1.717, 8.698, 12.227], [4.965, 2.082, 12.174], [4.161, 2.634, 6.441], [5.199, 0.071, 7.59], [8.218, 5.172, 5.656], [0.951, 0.298, 5.936], [2.693, 2.35, 5.769], [10.4, 7.28, 5.657], [2.547, 5.174, 7.2], [3.906, 0.121, 8.568], [9.998, 8.929, 9.759], [8.208, 7.57, 8.556], [5.4, 6.366, 7.123], [3.919, 6.022, 5.072], [6.625, 0.3, 8.297], [1.715, 1.569, 8.098], [3.155, 2.023, 10.334], [4.995, 1.237, 6.464], [9.597, 8.398, 8.287], [3.162, 4.442, 8.528], [3.12, 7.67, 7.001], [1.366, 6.71, 5.255], [7.189, 5.536, 11.672], [2.149, 6.496, 13.854], [1.893, 9.682, 21.923], [1.894, 6.184, 21.928], [4.962, 3.966, 15.716], [1.388, 4.371, 17.379], [1.892, 2.681, 21.924], [5.104, 2.261, 14.74], [5.744, 6.058, 18.223], [10.156, 0.845, 17.56], [0.14, 2.878, 18.178], [1.25, 1.058, 16.497], [0.963, 7.727, 16.164], [3.894, 0.757, 14.269], [4.298, 4.434, 19.914], [5.88, 9.652, 18.381], [9.548, 4.44, 19.913], [3.044, 7.933, 21.499], [3.622, 8.371, 14.03], [6.936, 1.641, 14.786], [9.552, 7.932, 19.914], [0.318, 6.049, 18.186], [3.04, 0.932, 21.496], [6.819, 0.935, 20.11], [1.382, 4.582, 13.364], [0.458, 9.682, 20.394], [5.709, 6.184, 20.398], [10.095, 7.929, 17.564], [6.338, 7.841, 17.448], [9.545, 0.938, 19.911], [1.573, 4.434, 20.109], [9.584, 9.686, 21.862], [9.582, 2.686, 21.864], [4.848, 1.145, 16.463], [9.586, 6.184, 21.87], [3.568, 9.074, 16.569], [8.21, 7.265, 17.065], [8.211, 10.234, 14.899], [4.555, 4.391, 17.622], [6.823, 4.435, 20.108], [5.92, 2.847, 18.267], [6.669, 9.835, 16.151], [3.055, 5.791, 17.107], [4.294, 0.933, 19.914], [7.145, 6.183, 21.927], [4.335, 9.685, 21.872], [9.333, 9.703, 16.466], [4.851, 9.667, 15.072], [8.29, 0.934, 21.496], [0.466, 9.642, 18.355], [4.335, 6.181, 21.867], [8.294, 7.933, 21.498], [1.578, 7.933, 20.108], [3.041, 4.431, 21.498], [7.142, 2.686, 21.925], [6.825, 7.932, 20.11], [5.705, 2.685, 20.398], [7.144, 9.682, 21.924], [6.46, 0.941, 17.64], [5.572, 7.456, 15.713], [5.706, 9.683, 20.399], [7.56, 2.412, 12.323], [8.273, 1.611, 17.346], [0.455, 2.684, 20.395], [1.311, 4.26, 15.43], [8.292, 4.434, 21.497], [1.569, 0.933, 20.107], [8.565, 3.045, 13.978], [0.457, 6.185, 20.398], [10.442, 3.296, 13.363], [2.821, 7.362, 15.863], [4.3, 7.939, 19.917], [4.332, 2.683, 21.866], [8.362, 3.906, 17.863], [6.264, 9.502, 13.47], [2.956, 3.208, 17.8], [9.457, 1.215, 14.524], [2.995, 0.658, 17.807], [1.199, 1.562, 14.407], [7.675, 6.265, 14.842], [8.312, 4.226, 15.565]]}, "structure_after_r2SCAN": {"cell_angstrom": [10.5, 10.5, 27.0], "elements": "O Si O Si O O O Si Si Si Si O O O O O O O Si O O O O O O O O Si Si O O O Si Si Si Si O O O O O Si O Si Si O O Si O O O Si Si Si O O Si O O O O O O O O O O Si Si O O Si O O O O Hf O Hf O Hf O O O O O O O Hf O O O O Hf O Hf Hf Hf Hf Hf O O O O O O O O Hf Hf O O O O O O O O Hf Hf O O Hf O Hf O O Hf O Hf O Hf O O Hf O Hf O Hf Hf O Hf O O Ca O O O Ca Ca Ca O", "tags": "11100011011101111000110011011101001011001111000111100000000100000100000112211211111112122112122122112222121111211122211212222222211211212212112211111111", "positions_angstrom": [[8.147, 5.097, 12.69], [3.358, 1.615, 12.131], [6.548, 2.479, 9.738], [8.991, 2.382, 6.176], [5.299, 9.043, 7.075], [9.316, 6.219, 5.09], [1.987, 0.586, 12.293], [0.885, 5.478, 9.92], [4.609, 7.704, 7.658], [2.578, 7.588, 12.704], [6.29, 2.847, 11.304], [1.734, 10.162, 9.914], [9.418, 9.768, 7.437], [10.137, -0.097, 11.711], [7.416, 5.484, 9.931], [3.604, 7.004, 11.602], [4.079, 5.312, 9.522], [3.86, 3.095, 7.963], [1.38, 1.75, 6.535], [6.755, 5.609, 5.082], [2.802, 2.991, 12.922], [4.431, 7.804, 9.258], [10.026, 8.776, 5.089], [5.055, 3.831, 5.823], [5.907, 4.421, 11.585], [9.898, 5.655, 9.299], [8.08, 2.36, 7.53], [3.463, 6.751, 10.018], [7.08, 8.584, 12.38], [7.691, 9.402, 11.116], [10.437, 7.407, 7.287], [0.903, 5.397, 11.521], [5.292, 5.45, 5.756], [2.692, 6.386, 6.107], [2.632, 0.845, 9.241], [8.342, 5.941, 8.716], [6.66, 7.055, 11.978], [1.894, 6.769, 9.58], [0.071, 2.704, 6.448], [8.96, 0.892, 5.471], [1.744, 4.196, 9.338], [1.195, 9.981, 11.428], [8.234, 8.547, 13.553], [9.052, 10.052, 10.556], [9.948, 10.167, 5.939], [8.339, 5.241, 7.275], [8.464, 3.611, 5.257], [7.516, 1.536, 8.819], [8.714, 0.876, 9.698], [1.431, 8.48, 11.995], [5.04, 2.112, 12.085], [4.161, 2.634, 6.441], [5.199, 0.071, 7.59], [8.218, 5.172, 5.656], [0.951, 0.298, 5.936], [2.693, 2.35, 5.769], [10.4, 7.28, 5.657], [2.547, 5.174, 7.2], [3.906, 0.121, 8.568], [9.939, 8.914, 9.765], [8.208, 7.57, 8.556], [5.4, 6.366, 7.123], [3.919, 6.022, 5.072], [6.625, 0.3, 8.297], [1.715, 1.569, 8.098], [3.181, 1.756, 10.475], [4.995, 1.237, 6.464], [9.597, 8.398, 8.287], [3.162, 4.442, 8.528], [3.12, 7.67, 7.001], [1.366, 6.71, 5.255], [7.109, 5.531, 11.536], [2.166, 6.39, 13.74], [1.864, 9.648, 21.539], [1.865, 6.151, 21.544], [4.94, 4.025, 15.353], [1.328, 4.345, 17.11], [1.862, 2.648, 21.54], [5.082, 2.355, 14.355], [5.687, 6.039, 17.845], [10.092, 0.813, 17.21], [0.091, 2.824, 17.832], [1.223, 0.97, 16.204], [0.86, 7.733, 15.858], [3.881, 0.806, 13.62], [4.269, 4.401, 19.53], [5.85, 9.684, 17.99], [9.519, 4.406, 19.529], [3.015, 7.899, 21.115], [3.278, 8.517, 13.822], [6.89, 1.713, 14.592], [9.522, 7.898, 19.53], [0.233, 6.031, 17.839], [3.011, 0.899, 21.112], [6.79, 0.901, 19.726], [1.459, 4.468, 13.187], [0.429, 9.649, 20.01], [5.68, 6.15, 20.014], [9.975, 7.903, 17.244], [6.182, 7.857, 17.087], [9.516, 0.905, 19.527], [1.544, 4.401, 19.725], [9.555, 9.653, 21.478], [9.553, 2.653, 21.48], [4.675, 1.097, 15.932], [9.557, 6.15, 21.486], [3.536, 9.085, 16.33], [8.064, 7.314, 16.72], [8.167, 10.307, 14.63], [4.482, 4.39, 17.267], [6.794, 4.402, 19.724], [5.817, 2.808, 17.859], [6.555, 9.832, 15.724], [2.965, 5.769, 16.835], [4.265, 0.9, 19.53], [7.116, 6.15, 21.543], [4.306, 9.651, 21.488], [9.24, 9.68, 16.135], [4.703, 9.685, 14.71], [8.261, 0.901, 21.112], [0.385, 9.596, 17.987], [4.306, 6.148, 21.483], [8.265, 7.9, 21.114], [1.549, 7.9, 19.724], [3.012, 4.398, 21.114], [7.113, 2.652, 21.541], [6.796, 7.899, 19.726], [5.676, 2.652, 20.014], [7.115, 9.649, 21.54], [6.351, 0.953, 17.166], [5.397, 7.489, 15.347], [5.677, 9.649, 20.015], [7.597, 2.454, 12.124], [8.188, 1.557, 17.045], [0.426, 2.651, 20.011], [1.19, 4.173, 15.192], [8.263, 4.401, 21.113], [1.54, 0.9, 19.723], [8.582, 3.135, 13.752], [0.428, 6.151, 20.014], [10.428, 3.299, 13.052], [2.732, 7.39, 15.643], [4.271, 7.906, 19.533], [4.303, 2.65, 21.482], [8.288, 3.878, 17.55], [5.9, 9.436, 13.05], [2.914, 3.171, 17.445], [9.412, 1.332, 14.435], [2.952, 0.664, 17.49], [1.086, 1.557, 14.163], [7.569, 6.313, 14.58], [8.274, 4.302, 15.328]]}, "run_times": ["melt and quench of 2 cells with the learned potential PET-MAD, 64 runs (152 atoms): 1,801 to 5,402 s each on 4 vCPUs (AMD EPYC, Intel Xeon).", "r²SCAN relaxation, 128 runs (152 atoms): 85 to 883 s each on 16 vCPUs (AMD EPYC, Intel Xeon).", "HSE06 single point, 4 runs (152 atoms): 352 to 643 s each on 16 vCPUs (AMD EPYC, Intel Xeon)."]}